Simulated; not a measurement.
{"formula": "LaCuTa2O7Cl", "space_group": "P4/mmm", "property": "magnetic ground state among collinear orders", "method": {"name": "r²SCAN+U (U = 3 eV on Cu)", "program": "dft", "known_error": "It can choose the wrong order, or give one to a crystal that really has none, and on three antiferromagnets of divalent Cu in our tests, r²SCAN with a U made the strongest coupling 1.3 to 1.9 times the measured one. Its competing phases and elements may have used one too. Put on one zero, their energies agreed within 0.13 meV per atom in nine of ten, but about one magnetic run in fifty ended in another state."}, "notes": ["The moments are spins alone, and a site's is that within a sphere whose radius is about 0.4 of its atom's shortest bond.", "A label such as O2 counts that element's sites, in the structure's order.", "The values with spin–orbit coupling rest on a further run, with no atom moved and the spins started along c. All the others leave it out.", "In our tests on ten oxides and oxychlorides of divalent Cu, the gap in r²SCAN with a U missed measured ones by 0.4 eV on average, and was from 1.0 too narrow to 0.4 too wide."], "caution": "Some of these results are doubtful; see the notes after them.", "structure": {"cell": {"a": 3.867, "c": 11.772}, "sites": [["La", "1a", 0, 0, 0], ["Cu", "1d", 0.5, 0.5, 0.5], ["Ta", "2h", 0.5, 0.5, 0.1928], ["O", "1c", 0.5, 0.5, 0], ["O", "2h", 0.5, 0.5, 0.344], ["O", "4i", 0, 0.5, 0.1556], ["Cl", "1b", 0, 0, 0.5]], "relaxed_in": "r²SCAN+U (U = 3 eV on Cu)", "starting_structure": "a calculated one from the Materials Project"}, "values": {"magnetic_order": "antiferromagnetic", "kind_of_order_is_decided_in_this_method": true, "net_moment_μB_per_formula_unit": 0.0, "site_moments_μB": {"Cu": [0.68, -0.68], "O2": [0.04, -0.04]}, "with_spin_orbit": {"sizes_of_spin_moments_μB": {"Cu": 0.67}}, "without_it_on_the_same_k_points": {"sizes_of_spin_moments_μB": {"Cu": 0.68}}, "list_of_orders": [{"order": "the ground state's order (spins opposed in half of the Cu–Cu pairs at 3.87 Å, all at 5.47 Å and all at 11.77 Å)", "energy_meV_per_magnetic_atom": -20}, {"order": "spins opposed in half of the Cu–Cu pairs at 3.87 Å, all at 5.47 Å and none at 11.77 Å", "energy_meV_per_magnetic_atom": -19.6}, {"order": "spins opposed in none of the Cu–Cu pairs at 3.87 Å, none at 5.47 Å and all at 11.77 Å", "energy_meV_per_magnetic_atom": -0.5}, {"order": "parallel spins", "energy_meV_per_magnetic_atom": 0}]}, "ground_state": {"method": "r²SCAN+U", "program": "dft", "energy_above_hull_meV_per_atom": 52}, "notes_on_the_results": {"notes": ["By their coarse meshes of k-points, the list's energies can be several meV off.", "Spins are opposed in half of the Cu–Cu pairs at 3.87 Å and in all at 5.47 Å. The spins form alternating (101) layers, 3.7 Å apart. The pairs that Cl bridges at over 140° are Cu–Cl–Cu at 5.47 Å (180°), all opposed.", "This is the lowest state found from seven collinear starts. The list's distances and energies, per Cu, are from rougher runs with fewer k-points, on the structure relaxed from parallel spins. With the full k-points, and relaxed only where that promised a gain, this state lies 20 meV per Cu below parallel spins. Relaxing this order promised next to no gain, so its structure is the one to which the parallel start relaxed. The list leaves out further states, from +3.0 up.", "The electrons with a U may settle in several states, and this is the lowest that a search found in this cell."]}}